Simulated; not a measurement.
{"series": "Li on Si's site in different crystals, at a charge of −1, as a scatterer of heat", "what_changes": "the host, in order of its own conductivity", "about": "These values are gathered from the members' own records, and the series may have further members that aren't given here. A pair of members is compared in the methods that have both. The methods disagree on it if two put it in opposite orders, each by more than any stated margin, and it's otherwise too close to tell if one is within that margin. Signs are counted likewise. A percentage is null where the mean size is within the margin. Agreement between methods doesn't show that they're right.", "quantities": [{"quantity": "the thermal resistivity that 1e20 defects per cm³ add at 300 K, in m K/kW", "methods_and_checks": ["Each value is from VASP's force constants in that method, our T-matrix for one defect, and phono3py's Boltzmann equation, with our own sum over the three lowest branches. HSE06 and PBEsol take part of their force constants from r²SCAN, so the three aren't independent. Scattering by free carriers is left out, and for dopants that give them the measured added resistivity is typically four times r²SCAN's. For other impurities r²SCAN's is typically off by a factor of 1.6, either way. Both missed our pass mark of 1.5. Defects nearly always lower the conductivity, so the tally of signs says little here."], "members": [{"member": "Si", "note": "It's rough in r²SCAN and HSE06, for a reason that its own record gives.", "r²SCAN": 18.1, "HSE06": 18.7}, {"member": "3C-SiC", "note": "It's rough in every method, for a reason that its own record gives.", "r²SCAN": 2.47, "HSE06": 2.58, "PBEsol": 2.8}], "agreement": {"all methods": {"on_each_member's_sign": {"agree": 2, "disagree": 0}, "on_each_pair's_order": {"agree": 1, "disagree": 0}}, "HSE06 against r²SCAN": {"on_each_member's_sign": {"agree": 2, "disagree": 0}, "on_each_pair's_order": {"agree": 1, "disagree": 0}, "mean_difference": 0.355, "mean_absolute_difference_as_percent_of_the_mean_size": 3.5, "mean_absolute_difference_in_changes_between_members_as_percent_of_their_mean_size": 3.1}}}, {"quantity": "the fall in the conductivity, as a mean over directions, at 300 K with 1e20 defects per cm³, in per cent", "methods_and_checks": ["Each value is from VASP's force constants in that method, our T-matrix for one defect, and phono3py's Boltzmann equation, with our own sum over the three lowest branches. HSE06 and PBEsol take part of their force constants from r²SCAN, so the three aren't independent. Scattering by free carriers is left out, and for dopants that give them the measured added resistivity is typically four times r²SCAN's. For other impurities r²SCAN's is typically off by a factor of 1.6, either way. Both missed our pass mark of 1.5. Defects nearly always lower the conductivity, so the tally of signs says little here."], "members": [{"member": "Si", "note": "It's rough in r²SCAN and HSE06, for a reason that its own record gives.", "r²SCAN": 74.2, "HSE06": 75.8}, {"member": "3C-SiC", "note": "It's rough in every method, for a reason that its own record gives.", "r²SCAN": 54.1, "HSE06": 57.1, "PBEsol": 56.4}], "agreement": {"margin": 1.0, "all methods": {"on_each_member's_sign": {"agree": 2, "disagree": 0}, "on_each_pair's_order": {"agree": 1, "disagree": 0}}, "HSE06 against r²SCAN": {"on_each_member's_sign": {"agree": 2, "disagree": 0}, "on_each_pair's_order": {"agree": 1, "disagree": 0}, "mean_difference": 2.3, "mean_absolute_difference_as_percent_of_the_mean_size": 3.6, "mean_absolute_difference_in_changes_between_members_as_percent_of_their_mean_size": 7.0}}}, {"quantity": "the guest's mean stiffness against being moved alone, as a change in per cent from that of the atom that it replaces", "methods_and_checks": ["Each value is from VASP's force constants in that method, our T-matrix for one defect, and phono3py's Boltzmann equation, with our own sum over the three lowest branches. HSE06 and PBEsol take part of their force constants from r²SCAN, so the three aren't independent. Scattering by free carriers is left out, and for dopants that give them the measured added resistivity is typically four times r²SCAN's. For other impurities r²SCAN's is typically off by a factor of 1.6, either way. Both missed our pass mark of 1.5."], "members": [{"member": "Si", "note": "It's rough in r²SCAN and HSE06, for a reason that its own record gives.", "r²SCAN": -70.0, "HSE06": -70.0}, {"member": "3C-SiC", "note": "It's rough in every method, for a reason that its own record gives.", "r²SCAN": -79.0, "HSE06": -79.0, "PBEsol": -79.0}], "agreement": {"margin": 2.0, "all methods": {"on_each_member's_sign": {"agree": 2, "disagree": 0}, "on_each_pair's_order": {"agree": 1, "disagree": 0}}, "HSE06 against r²SCAN": {"on_each_member's_sign": {"agree": 2, "disagree": 0}, "on_each_pair's_order": {"agree": 1, "disagree": 0}, "mean_difference": 0.0, "mean_absolute_difference_as_percent_of_the_mean_size": 0.0, "mean_absolute_difference_in_changes_between_members_as_percent_of_their_mean_size": 0.0}}}]}